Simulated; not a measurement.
{"series": "The ions of B(NMe3)X, in the gas", "what_changes": "the ligand X", "about": "These values are gathered from the members' own records, and the series may have further members that aren't given here. A pair of members is compared in the methods that have both. The methods disagree on it if two put it in opposite orders, each by more than any stated margin, and it's otherwise too close to tell if one is within that margin. Signs are counted likewise. A percentage is null where the mean size is within the margin. Agreement between methods doesn't show that they're right.", "quantities": [{"quantity": "the vertical ionisation energy, in eV", "methods_and_checks": ["Single points in PySCF, in a triple-zeta basis with diffuse functions (quadruple zeta for CCSD(T)), on ωB97X-D3(BJ) structures, with a shared spin–orbit shift and, unless the value is vertical, zero-point energy. A member may never have been made. The check that follows covers only the members that are marked as within it. On 58 measured vertical ionisation energies of main-group molecules (all closed-shell, and mostly halides, hydrides and organics), ωB97M-V is off by a mean of 0.14 eV (1.3%), which passes the limit of 3% that was set beforehand, as do its trends."], "members": [{"member": "BH(NMe3) (X = H)", "note": "The methods disagree on the spin of BH(NMe3): the triplet is lower in r²SCAN-D4, by up to 0.16 eV. The relaxed BH(NMe3) is taken as the singlet in every method.", "ωB97M-V": 6.17, "PBE0-D3(BJ)": 5.91, "r²SCAN-D4": 5.84, "B2GP-PLYP-D3(BJ)": 5.95, "CCSD(T)": 6.18}, {"member": "BMe(NMe3) (X = Me)", "ωB97M-V": 5.86, "PBE0-D3(BJ)": 5.59, "r²SCAN-D4": 5.52, "B2GP-PLYP-D3(BJ)": 5.65, "CCSD(T)": 5.88}, {"member": "BCl(NMe3) (X = Cl)", "ωB97M-V": 6.79, "PBE0-D3(BJ)": 6.54, "r²SCAN-D4": 6.44, "B2GP-PLYP-D3(BJ)": 6.59, "CCSD(T)": 6.82}], "agreement": {"margin": 0.05, "all methods": {"on_each_member's_sign": {"agree": 3, "disagree": 0}, "on_each_pair's_order": {"agree": 3, "disagree": 0}}, "PBE0-D3(BJ) against ωB97M-V": {"on_each_member's_sign": {"agree": 3, "disagree": 0}, "on_each_pair's_order": {"agree": 3, "disagree": 0}, "mean_difference": -0.26, "mean_absolute_difference_as_percent_of_the_mean_size": 4.1, "mean_absolute_difference_in_changes_between_members_as_percent_of_their_mean_size": 2.2}, "r²SCAN-D4 against ωB97M-V": {"on_each_member's_sign": {"agree": 3, "disagree": 0}, "on_each_pair's_order": {"agree": 3, "disagree": 0}, "mean_difference": -0.34, "mean_absolute_difference_as_percent_of_the_mean_size": 5.4, "mean_absolute_difference_in_changes_between_members_as_percent_of_their_mean_size": 2.2}, "B2GP-PLYP-D3(BJ) against ωB97M-V": {"on_each_member's_sign": {"agree": 3, "disagree": 0}, "on_each_pair's_order": {"agree": 3, "disagree": 0}, "mean_difference": -0.21, "mean_absolute_difference_as_percent_of_the_mean_size": 3.3, "mean_absolute_difference_in_changes_between_members_as_percent_of_their_mean_size": 2.2}, "CCSD(T) against ωB97M-V": {"on_each_member's_sign": {"agree": 3, "disagree": 0}, "on_each_pair's_order": {"agree": 3, "disagree": 0}, "mean_difference": 0.02, "mean_absolute_difference_as_percent_of_the_mean_size": 0.3, "mean_absolute_difference_in_changes_between_members_as_percent_of_their_mean_size": 2.2}}}, {"quantity": "the adiabatic ionisation energy, in eV", "methods_and_checks": ["Single points in PySCF, in a triple-zeta basis with diffuse functions (quadruple zeta for CCSD(T)), on ωB97X-D3(BJ) structures, with a shared spin–orbit shift and, unless the value is vertical, zero-point energy. A member may never have been made. Each ion has the lowest form that any start reached. Other isomers weren't searched for, and may lie lower. The check that follows covers only the members that are marked as within it. On 34 measured adiabatic ionisation energies of main-group molecules (mostly small hydrides, halides and alkyls, and none of Ga, In, Sn or Zn), ωB97M-V is off by a mean of 0.16 eV (1.6%), which passes the limit of 3% that was set beforehand, as do its trends."], "members": [{"member": "BH(NMe3) (X = H)", "note": "The methods disagree on the spin of BH(NMe3): the triplet is lower in r²SCAN-D4, by up to 0.16 eV. The relaxed BH(NMe3) is taken as the singlet in every method.", "ωB97M-V": 5.71, "PBE0-D3(BJ)": 5.46, "r²SCAN-D4": 5.39, "B2GP-PLYP-D3(BJ)": 5.48, "CCSD(T)": 5.73}, {"member": "BMe(NMe3) (X = Me)", "ωB97M-V": 5.3, "PBE0-D3(BJ)": 5.03, "r²SCAN-D4": 4.96, "B2GP-PLYP-D3(BJ)": 5.08, "CCSD(T)": 5.34}, {"member": "BCl(NMe3) (X = Cl)", "ωB97M-V": 6.06, "PBE0-D3(BJ)": 5.78, "r²SCAN-D4": 5.72, "B2GP-PLYP-D3(BJ)": 5.83, "CCSD(T)": 6.1}], "agreement": {"margin": 0.05, "all methods": {"on_each_member's_sign": {"agree": 3, "disagree": 0}, "on_each_pair's_order": {"agree": 3, "disagree": 0}}, "PBE0-D3(BJ) against ωB97M-V": {"on_each_member's_sign": {"agree": 3, "disagree": 0}, "on_each_pair's_order": {"agree": 3, "disagree": 0}, "mean_difference": -0.267, "mean_absolute_difference_as_percent_of_the_mean_size": 4.7, "mean_absolute_difference_in_changes_between_members_as_percent_of_their_mean_size": 3.9}, "r²SCAN-D4 against ωB97M-V": {"on_each_member's_sign": {"agree": 3, "disagree": 0}, "on_each_pair's_order": {"agree": 3, "disagree": 0}, "mean_difference": -0.333, "mean_absolute_difference_as_percent_of_the_mean_size": 5.9, "mean_absolute_difference_in_changes_between_members_as_percent_of_their_mean_size": 2.6}, "B2GP-PLYP-D3(BJ) against ωB97M-V": {"on_each_member's_sign": {"agree": 3, "disagree": 0}, "on_each_pair's_order": {"agree": 3, "disagree": 0}, "mean_difference": -0.227, "mean_absolute_difference_as_percent_of_the_mean_size": 4.0, "mean_absolute_difference_in_changes_between_members_as_percent_of_their_mean_size": 1.3}, "CCSD(T) against ωB97M-V": {"on_each_member's_sign": {"agree": 3, "disagree": 0}, "on_each_pair's_order": {"agree": 3, "disagree": 0}, "mean_difference": 0.0333, "mean_absolute_difference_as_percent_of_the_mean_size": 0.6, "mean_absolute_difference_in_changes_between_members_as_percent_of_their_mean_size": 2.6}}}, {"quantity": "the peak of the total cross section for ionisation by electrons, in Å²", "methods_and_checks": ["The binary-encounter-Bethe (BEB) model, on PySCF's Hartree–Fock orbitals with its threshold moved to DFT's ionisation energy, or on G₀W₀'s levels from ωB97X-D3(BJ). Both have core potentials beyond Ne. On 13 measured peak cross sections of main-group molecules (etchants, CO2 and halides of Si, Ga, Ge and Sn), BEB on Hartree–Fock's levels is off by a mean of 1.54 Å² (20.6%), and it misses the limits that were set beforehand (20% in values, 50% in their differences, and 85% of those with the right sign). On those 13, BEB on G₀W₀'s levels is off by 22.7%, and misses the limits too. On 7 more (alcohols, oxides of nitrogen and C2H2), which are too few to judge, the two are off by 12.5% and 20.6%, or 16.1% and 19.5% with a rough value for SiMe4."], "members": [{"member": "BH(NMe3) (X = H)", "note": "The methods disagree on the spin of BH(NMe3): the triplet is lower in r²SCAN-D4, by up to 0.16 eV. The relaxed BH(NMe3) is taken as the singlet in every method.", "BEB on Hartree–Fock's levels": 13.7, "BEB on G₀W₀'s levels": 14.8}, {"member": "BMe(NMe3) (X = Me)", "BEB on Hartree–Fock's levels": 16.5, "BEB on G₀W₀'s levels": 18.1}, {"member": "BCl(NMe3) (X = Cl)", "BEB on Hartree–Fock's levels": 15.9, "BEB on G₀W₀'s levels": 17.5}], "agreement": {"BEB on G₀W₀'s levels against BEB on Hartree–Fock's levels": {"on_each_member's_sign": {"agree": 3, "disagree": 0}, "on_each_pair's_order": {"agree": 3, "disagree": 0}, "mean_difference": 1.43, "mean_absolute_difference_as_percent_of_the_mean_size": 9.3, "mean_absolute_difference_in_changes_between_members_as_percent_of_their_mean_size": 17.9}}}, {"quantity": "the mean static electronic polarisability, in Å³", "methods_and_checks": ["ωB97M-V without its VV10 term, in PySCF, with all electrons in x2c-TZVPPall and diffuse functions. The polarisability is the electronic part alone, from the dipole in small static fields. The check that follows covers only the members that are marked as within it. On 16 measured polarisabilities (of hydrides, halides, three metallocenes and OsO4), ωB97M-V is off by a mean of 0.31 Å³ (3.6%), which passes the limit of 6% that was set beforehand, as do its trends."], "members": [{"member": "BH(NMe3) (X = H)", "note": "The methods disagree on the spin of BH(NMe3): the triplet is lower in r²SCAN-D4, by up to 0.16 eV. The relaxed BH(NMe3) is taken as the singlet in every method.", "ωB97M-V": 11.7}, {"member": "BMe(NMe3) (X = Me)", "ωB97M-V": 14.0}, {"member": "BCl(NMe3) (X = Cl)", "ωB97M-V": 13.0}]}]}